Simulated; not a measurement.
{"formula": "Mg4ZnO5", "space_group": "C2/m", "property": "point defect", "of": {"defect": "Al on Zn's site"}, "method": {"name": "HSE06 supercell at one k-point, with the atoms held where r²SCAN left them after a search in PBEsol, and corrected for its size", "program": "VASP 6.6.1, with our DFT code for the band gap and the permittivities, and pydefect 0.10.1 for the correction", "known_error": "Twenty donors' levels were 0.13 eV from measured ones on average, but the eight deeper than 0.1 eV were 0.3 off and the worst 1.2."}, "notes": ["Charges from +1 to −1 were calculated, in a supercell of 100 atoms whose images lie 9.9 Å apart. There, at one mean-value k-point, away from Γ, VASP relaxed ten defect structures with PBEsol, and then, with r²SCAN, the best at each charge that the defect held. A relaxation stops, often at its first step in the second functional, once it is predicted to gain under 4 meV more in the first or 8 meV in the second, and that gain is counted. One that runs out of steps may have up to 50 meV left. The size correction (after Kumagai and Oba) uses a static permittivity of 11.5 to 12.3 by axis.", "Only the nearest neighbours are listed, so longer bonds may be left out.", "The remaining notes are on the crystal's structure and ground state.", "The gap in r²SCAN is typically 20 to 30% too narrow, by our tests."], "caution": "Some of these results are doubtful; see the notes after them.", "values": {"host_band_gap_eV": 5.4, "stable_charges": [1, 0], "transition_levels": [{"charges": "+1/0", "above_valence_band_eV": 5.36, "below_conduction_band_eV": 0.04, "kind": "shallow donor"}]}, "structure": {"cell": {"a": 9.89, "b": 2.984, "c": 7.304, "beta": 119.53}, "sites": [["Mg", "4i", 0.2017, 0, 0.7996], ["Mg", "4i", 0.4016, 0, 0.602], ["Zn", "2a", 0, 0, 0], ["O", "2c", 0, 0, 0.5], ["O", "4i", 0.2013, 0, 0.303], ["O", "4i", 0.3974, 0, 0.1022]], "relaxed_in": "r²SCAN", "starting_structure": "a calculated one from the Alexandria database"}, "ground_state": {"method": "r²SCAN", "program": "our DFT code", "energy_above_hull_meV_per_atom": 18, "magnetic_order": "none"}, "notes_on_the_results": {"notes": ["VASP then ran HSE06 on two of the defect's structures and on the perfect cell, with the atoms held. Those are the states that were stable in r²SCAN or might become so, and the hybrid hasn't tested any other charge. The valence-band top is the perfect cell's highest level, moved by r²SCAN's step from its k-point to the true top, and the gap of 5.4 eV is HSE06's by our DFT code.", "As the Fermi level rises through the gap, the defect's charge goes from +1 to 0. (+1/0) is shallow: no deeper state of its electron was found, and a hydrogen-like model with a calculated band mass of 0.35 free-electron masses binds it by roughly 0.035 eV. No negative state was found to be stable in the gap.", "Counting from the valence-band top, the study from r²SCAN's energies, in the same gap, has (+1/0) shallow, about 0.035 eV from the conduction-band bottom by a hydrogen-like model.", "At a charge of +1, it has 6 O at 1.98 Å, where Zn had 6 O at 2.13 Å.", "In HSE06 some of the charge is in a band at a charge of 0, so that state is left out.", "At a charge of −1 the extra electrons spread widely from each of the search's usual starting structures that settled in PBEsol, whose conduction band lies too low. So four distorted starting structures were relaxed again at a k-point where that band lies 1.10 eV higher. None gave a settled structure with those electrons localised in the gap. A DX centre isn't ruled out.", "These further numbers aren't settled. A state at a charge of 0 isn't counted, since some of the charge is in a band. If it is counted, then by HSE06's own states, at +1 and 0, (+1/0) lies 0.28 eV inside the conduction band. The energy of so spread an electron depends on the cell. At its one k-point, the perfect crystal's lowest empty level lies 0.59 eV above the conduction-band bottom, and the electron gains up to 0.14 eV by exchange with itself.", "A shallow level's depth isn't the hybrid's own, since the model takes its mass and permittivity from the study in r²SCAN. HSE06 often makes so wide a gap too narrow, by a few tenths of an eV or, in the widest, by over 2 eV, so levels may lie further from one edge or both than is given, and one just inside the true gap may be missed."]}, "run_times": {"this_property": ["Our DFT code, r²SCAN single point (10 atoms, 108 k-points): 5 s on 4 vCPUs (Intel Xeon 6975P-C).", "Our DFT code, HSE06 single point with band energies (10 atoms, 81 k-points, bands at 4 k-points): 25 s on 16 vCPUs (AMD EPYC).", "Our DFT code, r²SCAN single point with band energies (10 atoms, 225 k-points, bands at 4 k-points): 6 s on 4 vCPUs (AMD EPYC 9R45).", "Our DFT code, r²SCAN DFPT Γ-point phonons, permittivity and Born charges with their ground state (10 atoms, 108 k-points, further k-points of its own for the field's response): 68 s on 4 vCPUs (Intel Xeon Platinum 8488C).", "pydefect, finite-size charge corrections, 13 runs: 2 to 4 s each on 4 vCPUs (AMD EPYC), summing to 41 s.", "Its runs, timed or not, include those on the perfect crystal, and the semilocal search for the defect's structures."]}}